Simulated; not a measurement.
{"formula": "(NF4)(BF4)", "space_group": "Pbcm", "property": "refractive index and optical absorption", "method": {"name": "r²SCAN+rVV10 by independent particles, moved to HSE06's gap, without excitons, local fields, phonons or spin–orbit coupling", "program": "dft", "known_error": "In our tests on three crystals of molecules or rare-gas atoms the refractive index was 6 to 9% too high, partly because their relaxed cells are denser than the measured ones."}, "notes": ["The onsets rest on HSE06's gap, which is too narrow in such crystals, and leave out excitons, which lower a real edge and so take back much of that error, or reverse it. In our two tests, that gap lay 0.3 and 0.4 eV above the measured edge of absorption.", "The remaining notes are on the crystal's structure and ground state.", "In a crystal of molecules, the gap in r²SCAN+rVV10 was typically 35 to 45% narrower than by G₀W₀ in our tests."], "structure": {"cell": {"a": 4.956, "b": 9.836, "c": 9.531}, "sites": [["B", "4d", 0.0982, 0.0126, 0.25], ["N", "4c", 0.4727, 0.25, 0], ["F", "4d", 0.1841, 0.5052, 0.25], ["F", "4d", 0.1738, 0.1507, 0.25], ["F", "8e", 0.1997, 0.5507, 0.6296], ["F", "8e", 0.3193, 0.1588, 0.5612], ["F", "8e", 0.3738, 0.6896, 0.0939]], "relaxed_in": "r²SCAN+rVV10", "starting_structure": "a calculated one from the Materials Project"}, "values": {"refractive_index_at_long_wavelengths": 1.38, "electronic_permittivity": 1.89, "refractive_index_at_589_nm": 1.38, "birefringence_at_long_wavelengths": 0.008, "birefringence_at_589_nm": 0.008, "abbe_number": 110, "onset_of_direct_absorption_at_1_per_μm_eV": 7.2, "onset_above_band_gap_eV": 0.12, "onset_of_direct_absorption_at_10_per_μm_eV": 7.37, "direct_absorption_at_589_nm_per_μm": 0, "efficiency_of_an_ideal_solar_cell_0.5_μm_thick_by_direct_absorption_percent": 0.0}, "ground_state": {"method": "r²SCAN+rVV10", "program": "dft", "energy_above_hull_meV_per_atom": 0, "magnetic_order": "none"}, "notes_on_the_results": {"notes": ["Every transition is moved up by 2.16 eV, which makes the least direct gap 7.12 eV, as in HSE06. The band gap in HSE06 is 7.08 eV, and without phonons nothing is absorbed between the two.", "The transition across r²SCAN+rVV10's least direct gap, at Γ, is weak: its Kane energy 2|p|²/m is 0.01 eV, as a mean over polarisations (0.00 along a, 0.00 along b and 0.03 along c). That is summed over the 2 transitions within about 0.03 eV of the lowest. No transition at that point up to 3.0 eV higher has a mean Kane energy of 1 eV.", "Some polarisation reaches 1 per μm at 7.18 eV, and at 7.32 eV all of them do, a spread of 0.14 eV. By axis, it is first reached at 7.32 eV along a, 7.19 eV along b and 7.18 eV along c.", "Up to 14 eV, the mean ε₂, smoothed by 0.1 eV, has 7 peaks, of which the lowest in energy and the most prominent are 0.28 at 7.4 eV, 0.61 at 8.8 eV, 0.51 at 9.7 eV and 3.3 at 13.2 eV."]}, "run_times": {"this_property": ["HSE06 single point with band energies (40 atoms, 12 k-points, bands at 4 k-points): 26 s on 16 vCPUs (Intel Xeon).", "r²SCAN+rVV10 single point with independent-particle optics (40 atoms, 32 k-points, 234 bands, k·p interpolation between the k-points): 59 s on 16 vCPUs (Intel Xeon).", "r²SCAN+rVV10 single point with independent-particle optics (40 atoms, 32 k-points, 1 k-point for the optics, 70 empty bands): 26 s on 16 vCPUs (Intel Xeon).", "Together these used 30 vCPU-minutes."]}}